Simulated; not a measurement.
{"film": "amorphous Ga₂O₃", "defect": "one H in an oxygen vacancy", "method": "Plane-wave PAW DFT in VASP 6.6.1, with the potentials In_d, Ga_d_GW, Zn, O and H, at 450 eV, in a periodic amorphous cell of about 72 metal atoms, made self-consistent at the one k-point (¼, ¼, ¼). Each run begins with a rough one in PBEsol, which in a charged cell gives a BRMIX warning, as it starts from neutral atoms. Every run is a single point at a structure that r²SCAN relaxed in our DFT code, in a cell that a learned potential had quenched. A defect's structure is a minimum from a search about one site. It needn't be the lowest there, nor its charge the stable one. The cell has one defect for about 100 O, and a uniform background cancels any charge. Its O are matched to the perfect film's by the least movement, which also names any vacant site, and a distance from the defect is from the nearest of that site and its H. r²SCAN and LAK are meta-GGAs, and HSE06 is a screened hybrid. A quadrupole coupling, as NMR sees it, is C_Q = eQV_zz/h, where V_zz is the largest principal value in size of the electric field gradient at the nucleus, with the atoms at rest and no spin. η is that tensor's asymmetry, from 0 to 1, and near 1 the sign of C_Q means little. Q is 2.85783 for ²H, −25.58 for ¹⁷O, 772 for ¹¹⁵In, 107 for ⁷¹Ga and 122 for ⁶⁷Zn, in mb (Pyykkö, Mol. Phys. 116, 1328, 2018), the last good to 8%. The cores are frozen, so their polarisation is left out. The atoms described are any H, any hydroxyl's O, the nearest metal to any H on metal and, where electrons are trapped, the nearby metal or pair of metals whose spheres gain most s electrons in r²SCAN. Beside an H, those must also match the metals that hold the electrons in our DFT code. If that leaves no O or no metal, the most changed one is added, which is that within 4 Å whose 1s level the defect moves most, up or down. In, Ga and Zn count as bonded to O within 2.65, 2.35 and 2.5 Å, and to H within 2.45, 2.2 and 2.25, and H to O within 1.3.", "film's_making": "The film is modelled by 8 cubic, periodic and stoichiometric cells of 180 atoms, with no surface and no hydrogen of their own. A learned potential cooled each from a melt, at 10 K/ps from 1,900 to 700 K, at no pressure. r²SCAN relaxed the cells to zero pressure, though a cube keeps a shear stress of about 1 GPa, and aged them: it put a vacancy (neutral, and +2) or a proton at each O, or a hydride beside each metal atom, relaxed, undid that and relaxed again, and kept any form that was over 0.04 eV lower with no O–O or metal–metal bond. A wider search can still find lower ones. A sputtered or ALD film isn't made so, and its structure may differ.", "known_errors": "Against PySCF's r²SCAN with all electrons in 11 small molecules, the gradients at In, Ga and Zn were on average 10 to 12% too small with the usual potentials, and 2 to 4% with semicore ones, which free the next s and p shells. With either they were about 4% too small at O, and 3% too large at H. In four cells of amorphous InGaZnO₄, semicore potentials raised In's by 10%, Ga's by 9% and Zn's by 4%. No value here is corrected for that. In five defects' cells with the usual potentials, a cutoff of 600 eV or four k-points moved an element's in r²SCAN by under 1% on average. No larger cell was tried, and no second code has repeated a film.", "lab_check": "Against seven measured couplings of Zn, Ga and O in crystalline oxides and hydroxides, r²SCAN's median miss was 20%, which misses our bar of 15%, LAK's 20% and HSE06's 18%. r²SCAN's were 20 to 26% too small at three Ga, 43% at the one Zn, and up to 17% too large at three O. With semicore potentials, which we tried afterwards, its median miss was 18%. We found none at In or H, or in a film.", "series": "Quadrupole couplings: single H atoms in oxygen vacancies in amorphous Ga₂O₃", "cell": {"name": "cell 7, site 179", "atoms_with_no_defect": "Ga72 O108", "side_Å": 12.8, "film's_density_g/cm³": 5.26}, "charge": "+1", "hydrogen_is": "H on metal", "metals_about_the_vacant_site_in_the_perfect_film": "Ga3", "atoms_within_4_Å_of_the_defect_or_described_below,_by_their_numbers_in_this_cell,_xyz_in_Å": "the vacant site: 0.17 -0.39 0.00; H 179: 0.00 0.00 0.00; Ga 48: 1.26 1.09 -0.27; Ga 65: -0.36 -0.78 1.57; O 99: 1.34 -0.70 2.18; O 90: 2.80 0.29 0.31; O 152: -1.23 -2.34 1.35; O 114: -1.00 -0.59 -2.57; Ga 0: -1.17 -2.26 -1.68; Ga 59: 2.67 -1.56 0.78; O 169: -1.43 0.37 2.48; O 110: 1.75 0.99 -2.07; O 167: -0.68 2.44 -1.43; O 130: 1.04 2.71 0.63; O 137: -2.78 1.13 -0.19; O 123: -2.60 -1.58 -0.78; O 95: 1.42 -3.02 1.12; Ga 54: 0.52 0.27 -3.16; O 133: -0.22 -3.53 -0.91; Ga 38: -3.08 1.06 1.65; Ga 69: -3.36 -0.05 -1.59; O 117: 3.28 -2.32 -0.91; Ga 24: -0.21 -3.98 1.23; Ga 46: -3.10 -2.33 0.91; Ga 5: -2.53 2.72 -1.23; Ga 36: 1.56 0.40 3.61; O 96: 0.81 2.05 3.29", "nuclei": [{"nucleus": "²H of atom 179", "is": "an H on metal", "neighbours_(and_how_many_O_each_metal_has)": "Ga at 1.69 Å (3 O), Ga at 1.79 Å (3 O); nearest O at 2.66 and 2.82 Å", "C_Q_MHz": {"r²SCAN": 0.065, "LAK": 0.068, "HSE06": 0.068}, "η": {"r²SCAN": 0.37, "LAK": 0.37, "HSE06": 0.37}}, {"nucleus": "¹⁷O of atom 133", "is": "the most changed O within 4 Å", "neighbours_(and_how_many_O_each_metal_has)": "Ga at 1.77 Å (4 O), Ga at 1.83 Å (4 O), Ga at 2.19 Å (6 O)", "from_the_defect_Å": 3.29, "in_the_perfect_film": "Ga at 1.82 Å (4 O), Ga at 1.82 Å (4 O), Ga at 2.15 Å (6 O)", "moved_from_there_Å": 0.1, "in_the_perfect_film_in_r²SCAN": {"C_Q_MHz": 5.85, "η": 0.71}, "C_Q_MHz": {"r²SCAN": 5.32, "LAK": 4.94, "HSE06": 5.52}, "η": {"r²SCAN": 0.79, "LAK": 0.8, "HSE06": 0.79}}, {"nucleus": "⁷¹Ga of atom 48", "is": "the nearest metal to an H on metal", "neighbours": "O at 1.83, 1.87 and 1.87 Å; H at 1.69 Å; nearest metal Ga at 2.99 Å", "from_the_defect_Å": 1.69, "in_the_perfect_film": "O at 1.84, 1.86, 1.87 and 1.89 Å; nearest metal Ga at 2.99 Å", "moved_from_there_Å": 0.1, "in_the_perfect_film_in_r²SCAN": {"C_Q_MHz": -5.3, "η": 0.54}, "C_Q_MHz": {"r²SCAN": -10.4, "LAK": -10.4, "HSE06": -11.0}, "η": {"r²SCAN": 0.96, "LAK": 0.93, "HSE06": 0.97}}], "other_atoms_within_4_Å": {"columns": "the atom (and its neighbours), its distance from the defect in Å, C_Q in MHz in the perfect film in r²SCAN, the same here in r²SCAN, LAK and HSE06, and η here in r²SCAN", "rows": ["Ga 65 (3 O and 1 H, was 4 O) 1.70 20.3 28.4 28.5 30.2 0.49", "O 99 (Ga3) 2.50 5.68 6.01 5.67 6.16 0.32", "O 90 (Ga3) 2.74 6.67 7.15 6.83 7.30 0.46", "O 152 (Ga3) 2.75 4.45 5.70 5.36 5.88 0.48", "O 114 (Ga3) 2.82 4.39 4.13 3.97 4.24 0.17", "Ga 0 (4 O) 2.85 20.1 35.5 35.6 37.1 0.84", "Ga 59 (5 O) 2.87 -20.1 -16.6 -16.8 -17.3 0.49", "O 169 (Ga3) 2.89 5.02 4.97 4.61 5.16 0.37", "O 110 (Ga3) 2.89 6.27 6.38 5.99 6.59 0.27", "O 167 (Ga3) 2.91 3.20 3.30 3.17 3.35 0.48", "O 130 (Ga3) 2.97 6.27 6.23 5.86 6.43 0.41", "O 137 (Ga3) 3.01 5.73 5.60 5.30 5.73 0.50", "O 123 (Ga3) 3.11 5.71 6.17 5.82 6.33 0.28", "O 95 (Ga3) 3.12 5.06 5.32 5.10 5.46 0.58", "Ga 54 (4 O) 3.22 13.5 17.6 17.5 18.0 0.20", "Ga 38 (5 O) 3.65 -11.3 -13.8 -13.7 -14.2 0.61", "Ga 69 (5 O) 3.71 19.6 17.8 18.0 18.3 0.33", "O 117 (Ga3) 3.77 5.06 4.91 4.57 5.11 0.43", "Ga 24 (6 O) 3.82 18.4 21.0 21.4 21.5 0.36", "Ga 46 (5 O) 3.91 -27.1 -21.1 -21.2 -21.6 0.71", "Ga 5 (5 O) 3.91 18.9 -19.2 -19.4 -19.9 0.76", "Ga 36 (4 O) 3.95 15.6 17.3 17.2 17.8 0.39", "O 96 (Ga3) 3.96 7.38 7.44 7.05 7.59 0.31"]}, "run_times": ["r²SCAN ground state, with core levels and field gradients, in VASP, 2 runs (180 atoms): 981 to 1,113 s each on 16 vCPUs (AMD EPYC).", "LAK ground state, with core levels and field gradients, in VASP (180 atoms): 677 s on 16 vCPUs (AMD EPYC).", "HSE06 ground state, with core levels and field gradients, in VASP (180 atoms): 2,359 s on 16 vCPUs (AMD EPYC)."]}